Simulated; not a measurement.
{"step": "MoCp2Cl2* → MoCpCl2* + (Cp)*", "covered_by": "CO*, 16 in the cell, or 9.1 a nm²", "abbreviations": {"Cp": "cyclopentadienyl, C5H5"}, "face": "Mo(110)", "about": "Part of a network of reactions for the thermal atomic layer deposition of Mo on itself. The slab was cut from the crystal at rev-vdW-DF2's lattice (a = 3.149 Å), and is 6.7 Å thick, with its lowest 50% of atoms held. In rev-vdW-DF2's tests of this slab with Cl, CO and an adatom, a finer k-mesh than the energies' moved an energy of adsorption by up to 0.03 eV (1.5%), a wider cell (where the site was the same) by 0.02 eV (0.8%), and more held layers by 0.02 eV (0.9%), where the percentages are of those energies' mean size. ", "method": "Plane-wave PAW DFT in our DFT code. rev-vdW-DF2 made the structures and vibrations, from starts that learned potentials proposed, and r²SCAN+rVV10, optB88-vdW and RPBE are single points on those structures. optB88-vdW is close kin to rev-vdW-DF2, so their agreement shows little. RPBE has no dispersion, so it binds large fragments too weakly, to the slab and to each other. A star marks what is adsorbed. Energies are electronic, with no zero-point energy unless they say so. PET-MAD ran with D3 dispersion. The slab is Mo100, with its lowest 50 atoms held, in a cell of 1.75 nm² by 27.5 Å, with a dipole correction. Its k-mesh is 2×2 shifted for structures and 3×3 for energies, which are extrapolated from a Gaussian smearing of 0.2 eV. Each energy had a search for lower electronic states. rev-vdW-DF2's also tested for a magnet, and the other methods have spin only where it found one. In a bond or a structure the slab's atoms are marked (s) and the layer's (l), and z is from the slab's highest atom under the layer alone. Atoms count as bonded within 1.22 times the sum of their covalent radii plus 0.1 Å, and hollows of different stacking aren't told apart. Wavenumbers are with the slab held still, so by the reduced mass the stretch of a bond to one of its atoms is too low, by up to about half where that atom is much the lighter. The layer is held still too, so the stretch of a heavy atom's bond to one of its light atoms can be several times too low. The layer's copies are spectators, and whatever the equation names is added to them. Every structure has that same count, which stay whole on the slab but are arranged anew, and its energy is taken against the layer alone, as its own search arranged it, which needn't be the lowest way. What is added can squeeze the spectators into the rest of a small cell, which can cost more than on a wide face at this coverage. Only a metal atom that is added, bare or in a complex, may bond to spectators, and not if one of its ligands is their like. Any other bond to one counts as another species, and so as another step. Whether such a layer would form, or last at a process's temperature, isn't tested here. Each reactant and product is at its lowest found, in a cell of its own with the whole layer. But MoCp2Cl2* was sought by landing the free molecule, so a lower form may lie behind a barrier. A path may pass through such a form, and the values still count from the given one.", "the_layer_alone_in_rev-vdW-DF2": {"copies_by_their_bonds": {"C to 1 Mo": 5, "C to 3 Mo": 4, "C to 2 Mo": 3, "C to 2 Mo; O to 1 Mo": 2, "C to 3 Mo; O to 1 Mo": 1, "C to 4 Mo; O to 2 Mo": 1}}, "search": "The learned potential PET-MAD began 32 scans, tried tops in 48 further arrangements of the spectators, and refined the lowest. Another search began from a low pose of MoCp2Cl2* that DFT had relaxed. DFT tried only the lowest few paths, and a lower one may exist. Moves between sites, of the spectators too, are taken to be faster than the step.", "known_errors": ["Against 15 barriers of small molecules on Ru, Rh, Ir and NiAl, derived from measurements (three are those of functionals that match molecular beams, one of them RPBE), the mean absolute error was 0.41 eV (46% of the mean size) in rev-vdW-DF2, 0.50 (55%) in r²SCAN+rVV10, 0.35 (39%) in optB88-vdW and 0.16 (18%) in RPBE. On average rev-vdW-DF2 put the 7 from the gas 0.56 eV (77%) too low, the 5 splittings on the surface 0.29 eV (31%) too low and the 3 recombinations 0.28 eV (22%) too high. In rev-vdW-DF2, 29 differences between them of over 0.2 eV (0.87 on average) were 58% off, and 86% had the right sign. So rev-vdW-DF2 missed our pass mark (0.2 eV and 25%, with differences under 50% off and 85% right in sign). RPBE met it. Trends between faces are barely tested. No measured case had a halogen, a precursor or a large ligand, or was on Mo or a silicide.", "In all 26 whole reactions that were checked against tabulated enthalpies (of metal halides, carbonyls and RuO₄), all four methods put the way from the gaseous precursor to the film too far uphill, by a mean 1.6 to 1.9 eV a molecule (47% to 57% of the mean size). Their spread doesn't show this error, and how it's shared among the steps is unknown.", "That check is of clean faces. Among spectators only two values were checked, water's binding among O on Ru and CO's barrier to burning among O on Rh (with 0.44 of a layer, against the measured 0.5), and the mean absolute error was 0.18 eV (20% of the mean size) in rev-vdW-DF2, 0.33 (37%) in r²SCAN+rVV10, 0.18 (21%) in optB88-vdW and 0.27 (30%) in RPBE. These are too few for a pass.", "A lower arrangement may exist. A fragment that is no step's reactant has seldom had such a start.", "Of 161 random states and tops on covered faces, a search twice as long from another seed found one lower by over 0.1 eV for 29 (18%), by 1.12 eV at most, and only a higher one for 25. It found one for 1 of the 2 that had none.", "In 14 random cases with no spin in the narrower cells, VASP's r²SCAN+rVV10 gave the saddles' heights over their two ends within 0.008 eV of this program's on average (1.0% of their mean size), and 0.04 eV at worst."], "outcome": "On the lowest proposed path DFT found no saddle, and its products relaxed straight back to the reactants. The path may rise further, so the barrier is a lower bound for it. The top is no stationary point: DFT relaxed it with its reacting coordinates held where PET-MAD's path was highest, and with springs on any other bond within the adsorbate that was about to part.", "rates": {"about": "By transition-state theory, at kT/h over the highest in free energy of the top and the two sides, with no tunnelling, diffusion or count of equivalent paths. Where two fragments meet, a constant is per site, and is to be multiplied by both coverages. The adsorbate's atoms vibrate harmonically on a rigid slab, with imaginary modes and those under 50 cm⁻¹ raised to that, which understates the entropy of what is loosely bound. They leave out the layer's own vibrations and the entropy of its arrangements. The products apart have no energy here, so no rise to them is counted.", "°C": [200, 300, 400], "from_the_gas": {"about": "Of an ideal gas that is trapped at every collision, and then either leaves or takes this step, on 15 sites a nm². It assumes a free way to where the path begins, which may be a ready hole in the layer, so the real chance may be orders of magnitude lower.", "collisions_per_site_and_s_at_10_Pa": [4700.0, 4300.0, 3900.0], "log10_chance_per_collision_if_the_way_in_is_free": {"rev-vdW-DF2": [0.0, 0.0, 0.0], "r²SCAN+rVV10": [0.0, 0.0, 0.0], "optB88-vdW": [0.0, 0.0, 0.0], "RPBE": [-18.6, -16.1, -14.2], "range": [18.6, 16.1, 14.2], "range_without_RPBE": [0.0, 0.0, 0.0]}}}, "in_rev-vdW-DF2": {"apart": {"MoCp2Cl2*": "Cl to 1 Mo (×2)"}, "along_the_path": {"before": {"eV_against_the_top_on_the_structures_mesh": -0.44, "parting_Mo1–C16_Å": 2.19, "bonded": "C to 2 Mo (×2); C to 1 Mo (×3)"}, "top": {"eV_against_the_top_on_the_structures_mesh": 0.0, "parting_Mo1–C16_Å": 2.93, "bonded": "C to 2 Mo (×2); C to 1 Mo (×3)"}}, "at_the_top": {"bonds_to_the_slab_Å": {"C12–Mo(s)": [2.45, 2.68], "C14–Mo(s)": [2.35, 2.58], "C16–Mo(s)": [2.26], "C18–Mo(s)": [2.53], "C20–Mo(s)": [2.23]}, "own_bonds_Å": {"Mo1–C2": 2.35, "Mo1–C4": 2.34, "C2–C4": 1.43, "Mo1–C6": 2.27, "C4–C6": 1.42, "Mo1–C8": 2.27, "C6–C8": 1.44, "Mo1–C10": 2.34, "C2–C10": 1.42, "C8–C10": 1.42, "C12–C14": 1.49, "C14–C16": 1.47, "C16–C18": 1.45, "C12–C20": 1.48, "C18–C20": 1.44, "Mo1–Cl22": 2.28, "Mo1–Cl23": 2.27}, "bader_charge_e": -0.18, "bader_charges_e": {"Mo1": 1.49, "C2": -0.11, "C4": -0.12, "C6": -0.13, "C8": -0.13, "C10": -0.1, "C12": -0.27, "C14": -0.25, "C16": -0.29, "C18": -0.19, "C20": -0.19, "Cl22": -0.48, "Cl23": -0.45}, "work_function_eV": {"the_layer_alone": 6.41, "with_it": 5.13}, "moment_of_the_cell_μB": 2.15, "wavenumbers_cm-1": "13i 29 32 37 71 74 77 95 99 103 110 134 183 231 241 315 322 339 348 387 391 510 567 571 579 645 709 726 761 780 815 818 819 831 848 851 894 904 909 919 957 981 997 1003 1021 1037 1051 1053 1111 1205 1219 1245 1269 1315 1322 1346 1348 1408 1414 3013 3050 3086 3087 3106 3139 3143 3151 3157 3170", "to_the_nearest_spectators_Å": ["H17–O(l) 2.17", "H19–O(l) 2.20", "H15–O(l) 2.36"]}}, "notes": ["MoCp2Cl2* is bound differently on the clean face (Mo to 1 Mo; C to 2 Mo (×2); C to 1 Mo (×3); H to 1 Mo; Cl to 2 Mo; Cl to 1 Mo), so the two faces' values are of unlike states.", "The clean face's top is no saddle."], "doubts": ["The barrier to getting through the layer from the gas has no estimate here, and may be what limits this step.", "Some of these results are doubtful; see the notes after them."], "notes_on_the_results": {"doubts": ["In rev-vdW-DF2 1 of 9 starts of MoCp2Cl2* didn't stay as they were. The lowest of those became MoH(cyclo[CCHCHCHCH])CpCl2*, 0.60 eV above the given state, which may be short-lived.", "In rev-vdW-DF2 1 of 5 starts of MoCp2Cl2* on the clean face didn't stay as they were. The lowest of those became Mo(cyclo[CCHCHCHCH])CpCl* + Cl* + H*, 3.15 eV below the given state, which may be short-lived.", "On PET-MAD 28 of 64 starts of MoCp2Cl2* on the clean face broke up, so it may split as it lands. Its state is only the lowest that stayed whole."]}, "run_times": ["a search for a fragment's layers with the learned potential PET-MAD (166 atoms): 9,360 s on 16 vCPUs (AMD EPYC).", "anneals by molecular dynamics, and relaxations with a learned potential, and not DFT (132 atoms): 78 s on one shared H100.", "relaxations with a learned potential, and not DFT (132 atoms): 2 s on one shared H100.", "rev-vdW-DF2 relaxation of a slab in our DFT code, 4 runs (132 atoms): 332 to 587 s each on 16 vCPUs (AMD EPYC, Intel Xeon).", "rev-vdW-DF2 single point on a slab in our DFT code, with a search for lower electronic states, 2 runs (132 atoms): 164 to 453 s each on 16 vCPUs (AMD EPYC, Intel Xeon).", "a search for a fragment's poses with the learned potential PET-MAD (123 atoms): 696 s on 16 vCPUs (AMD EPYC).", "a search for a step's saddles with the learned potential PET-MAD, 3 runs (123 to 155 atoms): 3,381 to 6,213 s each on 16 vCPUs (AMD EPYC, Intel Xeon).", "a search for a fragment's poses among spectators with the learned potential PET-MAD (155 atoms): 1,063 s on 16 vCPUs (Intel Xeon).", "rev-vdW-DF2 search for a saddle and its ends in our DFT code, with the learned potential PET-MAD choosing the steps, 2 runs (155 atoms): 3,517 to 11,598 s each on 16 vCPUs (AMD EPYC).", "a run of our DFT code that needed more memory (132 atoms): 203 s on 16 vCPUs (AMD EPYC).", "rev-vdW-DF2 single point on a slab in our DFT code, with a search for lower electronic states, 2 runs (132 to 155 atoms): 679 to 1,333 s each on 32 vCPUs (Intel Xeon).", "r²SCAN+rVV10 single point on a slab in our DFT code, with a search for lower electronic states (132 atoms): 353 s on 16 vCPUs (AMD EPYC).", "optB88-vdW single point on a slab in our DFT code, with a search for lower electronic states (132 atoms): 203 s on 16 vCPUs (Intel Xeon).", "RPBE single point on a slab in our DFT code, with a search for lower electronic states (132 atoms): 350 s on 16 vCPUs (Intel Xeon).", "r²SCAN+rVV10 single point on a slab in our DFT code, with a search for lower electronic states (155 atoms): 881 s on 32 vCPUs (Intel Xeon).", "optB88-vdW single point on a slab in our DFT code, with a search for lower electronic states (155 atoms): 525 s on 32 vCPUs (Intel Xeon).", "RPBE single point on a slab in our DFT code, with a search for lower electronic states (155 atoms): 360 s on 32 vCPUs (Intel Xeon).", "rev-vdW-DF2 force constants of an adsorbate by finite differences in our DFT code, 4 runs (155 atoms): 4,472 to 11,239 s each on 16 vCPUs (Intel Xeon)."]}